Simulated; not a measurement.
{"formula": "ZrSi2O6", "space_group": "C2/c", "property": "point defect", "of": {"defect": "Si vacancy"}, "method": {"name": "HSE06 supercell at one k-point, with the atoms held where r²SCAN left them after a search in PBEsol, and corrected for its size", "program": "VASP 6.6.1, with our DFT code for the band gap and the permittivities, and pydefect 0.10.1 for the correction"}, "notes": ["Charges from +4 to −4 were calculated, in a supercell of 72 atoms whose images lie 9.9 Å apart. There, at one mean-value k-point, away from Γ, VASP relaxed 77 defect structures with PBEsol, and then, with r²SCAN, the best at each charge that the defect held. A relaxation stops, often at its first step in the second functional, once it is predicted to gain under 4 meV more in the first or 8 meV in the second, and that gain is counted. One that runs out of steps may have up to 50 meV left. The size correction (after Kumagai and Oba) uses a static permittivity of 6.6 to 8.1 by axis.", "Only the nearest neighbours are listed, so longer bonds may be left out.", "The remaining notes are on the crystal's structure and ground state.", "The gap in r²SCAN is typically 20 to 30% too narrow, by our tests."], "caution": "Some of these results are doubtful; see the notes after them.", "structure": {"cell": {"a": 9.901, "b": 9.202, "c": 5.373, "beta": 109.2}, "sites": [["Zr", "4e", 0, 0.1175, 0.25], ["Si", "8f", 0.2011, 0.4208, 0.2432], ["O", "8f", 0.1228, 0.0643, 0.6418], ["O", "8f", 0.1447, 0.2553, 0.2124], ["O", "8f", 0.1442, 0.4998, 0.9595]], "relaxed_in": "r²SCAN", "starting_structure": "a calculated one from the Alexandria database"}, "values": {"host_band_gap_eV": 6.79, "stable_charges": [3, 2, 1, 0, -2, -4], "transition_levels": [{"charges": "+3/+2", "above_valence_band_eV": 0.31, "below_conduction_band_eV": 6.47}, {"charges": "+2/+1", "above_valence_band_eV": 1.74, "below_conduction_band_eV": 5.05}, {"charges": "+1/0", "above_valence_band_eV": 2.43, "below_conduction_band_eV": 4.36}, {"charges": "0/-2", "above_valence_band_eV": 2.76, "below_conduction_band_eV": 4.02}, {"charges": "-2/-4", "above_valence_band_eV": 4.66, "below_conduction_band_eV": 2.12}]}, "ground_state": {"method": "r²SCAN", "program": "our DFT code", "energy_above_hull_meV_per_atom": 58, "magnetic_order": "none"}, "notes_on_the_results": {"notes": ["VASP then ran HSE06 on eight of the defect's structures and on the perfect cell, with the atoms held. Those are the states that were stable in r²SCAN or might become so, and the hybrid hasn't tested any other charge. The valence-band top is the perfect cell's highest level, moved by r²SCAN's step from its k-point to the true top, and the gap of 6.8 eV is HSE06's by our DFT code.", "As the Fermi level rises through the gap, the defect's charge goes from +3 to +2, then +1, then 0, then −2, then −4. (+3/+2) lies 0.31 eV above the valence-band top and 6.47 eV below the conduction-band bottom. (+2/+1) lies 1.74 eV above the valence-band top and 5.05 eV below the conduction-band bottom. (+1/0) lies 2.43 eV above the valence-band top and 4.36 eV below the conduction-band bottom. (0/−2) lies 2.76 eV above the valence-band top and 4.02 eV below the conduction-band bottom. It takes more than one electron at once (negative U), and there the charge −1 lies 0.18 eV higher. (−2/−4) lies 4.66 eV above the valence-band top and 2.12 eV below the conduction-band bottom. It takes more than one electron at once (negative U), and there the charge −3 lies 0.15 eV higher.", "Counting from the valence-band top, the study from r²SCAN's energies, in the same gap, has (+3/+2) at 0.65 eV; (+2/+1) at 1.51 eV; (+1/0) at 2.50 eV; (0/−2) at 2.69 eV; (−2/−4) at 4.54 eV.", "At a charge of −4, one O atom nearby moves 1.4 Å away from the site, and then has 1 Si at 1.61 Å and 1 Zr at 2.12 Å, while one other O atom moves 0.9 Å away from the site. At a charge of −2, one Zr atom nearby moves 2.4 Å towards the site, and then has 4 O at 1.91 to 2.16 Å, and two O have formed a bond of 1.45 Å. At a charge of 0, one O atom nearby moves 2.0 Å, into the empty site, and then has 2 O at 1.41 to 1.48 Å. At a charge of +1, with one unpaired electron and 86% of the atoms' spin on two O, one O atom nearby moves 1.7 Å, into the empty site, and then has 2 O at 1.30 to 1.44 Å. At a charge of +2, one O atom nearby moves 1.8 Å, into the empty site, and then has 2 O at 1.37 to 1.47 Å, while one other O atom moves 1.5 Å, and 4 atoms have between them formed 3 O–O bonds of 1.37 to 1.47 Å.", "At a charge of −1, HSE06 leaves a force of 1.6 eV/Å, net of any in the perfect cell, on an atom of a localised state that misses being stable by 0.18 eV, so that state might gain up to some tenths of an eV by relaxing.", "At a charge of 0 and −1 at least one starting structure didn't settle, or rearranged the whole cell, and is left out. At a charge of −2 or above, the vacancy's holes can bond the anions around it in many ways. So further starting structures brought those anions together, or moved one towards the empty site. The most promising new structures, if any, were also relaxed in r²SCAN, and count where it finds them clearly lower. A still lower one isn't ruled out.", "In the study in r²SCAN, the last hole at a charge of +3 is bound hardly more deeply, if at all, than one that traps itself in the perfect crystal, which gains 0.84 eV with its self-interaction avoided. So it may belong or pass to the host, and that charge may not be stable. HSE06 often makes so wide a gap too narrow, by a few tenths of an eV or, in the widest, by over 2 eV, so levels may lie further from one edge or both than is given, and one just inside the true gap may be missed."], "on_the_method": {"known_error": "This sort of defect wasn't checked systematically, but donors' levels deeper than 0.1 eV were 0.3 eV from measured ones on average, and anion vacancies' 0.5 eV."}}, "run_times": {"this_property": ["Our DFT code, r²SCAN single point (18 atoms, 45 k-points): 8 s on 4 vCPUs (Intel Xeon 6975P-C).", "Our DFT code, HSE06 single point with band energies (18 atoms, 24 k-points, bands at 3 k-points): 52 s on 16 vCPUs (Intel Xeon).", "Our DFT code, r²SCAN single point with band energies (18 atoms, 90 k-points, bands at 4 k-points): 53 s on 4 vCPUs (AMD EPYC 7R43).", "Our DFT code, r²SCAN DFPT Γ-point phonons, permittivity and Born charges with their ground state (18 atoms, 45 k-points, further k-points of its own for the field's response): 26 s on 16 vCPUs (AMD EPYC).", "pydefect, finite-size charge corrections, 80 runs: 1 to 4 s each on 4 vCPUs, summing to 2.8 min.", "Its runs, timed or not, include those on the perfect crystal, and the semilocal search for the defect's structures."]}}